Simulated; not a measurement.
{"step": "SiI3OC(CH3)(CHC(CH3)(O))* → SiI2OC(CH3)(CHC(CH3)(O))* + I*", "face": "NiSi(111)", "about": "Part of a network of reactions for the thermal atomic layer deposition of NiSi on itself. The slab was cut from the crystal at rev-vdW-DF2's lattice (a = 5.156, b = 3.364, c = 5.600 Å), and is 8.2 Å thick, with its lowest 57% of atoms held and Ni and Si outermost. In rev-vdW-DF2 it had the lowest surface energy, by only 1 to 3%, of 39 endings of 9 low-index faces that aren't polar, each in its smallest cell, at chemical potentials midway between those of the film's equilibria with its two neighbouring solids. In rev-vdW-DF2's tests of this slab with Cl, CO and an adatom, a finer k-mesh than the energies' moved an energy of adsorption by up to 0.01 eV (0.8%), a wider cell (where the site was the same) by 0.009 eV (0.7%), and more held layers by 0.03 eV (2.3%), where the percentages are of those energies' mean size.", "method": "Plane-wave PAW DFT in our DFT code. rev-vdW-DF2 made the structures and vibrations, from starts that learned potentials proposed, and r²SCAN+rVV10, optB88-vdW and RPBE are single points on those structures. optB88-vdW is close kin to rev-vdW-DF2, so their agreement shows little, and RPBE has no dispersion, so it binds large fragments too weakly. A star marks what is adsorbed. Each fragment is alone in its cell on a clean face, where a film that grows is crowded and rough. Energies are electronic, with no zero-point energy unless they say so. The slab is Ni56Si64, with its lowest 68 atoms held, in a cell of 1.54 nm² by 27.5 Å, with a dipole correction. Its k-mesh is 2×2 shifted for structures and 3×3 shifted for energies, which are extrapolated from a Gaussian smearing of 0.2 eV. Each energy had a search for lower electronic states. rev-vdW-DF2's also tested for a magnet, and the other methods have spin only where it found one. Wavenumbers are with the slab held still, so by the reduced mass the stretch of a bond to one of its atoms is too low, by up to about half where that atom is much the lighter. Reactants and products are each at their lowest found, and apart, from runs that aren't among those timed here. For a metal complex that any cycle doses, a whole silane, H2, O2, O3 and N2O, that is only among the forms in which it lands from the gas. Free molecules and solids were relaxed in rev-vdW-DF2 too, in cells and meshes of their own, and each method has one cutoff for them and the slab. Atoms count as bonded within 1.22 times the sum of their covalent radii plus 0.1 Å, and hollows of different stacking aren't told apart.", "search": "The learned potential PET-MAD began 18 scans and 40 guesses with the bonds half made, and refined the lowest, which it also tried at 24 other places. Another learned potential climbed from 32 copies of the lowest tops. DFT tried 2 of the lowest paths, and a lower one may exist. Moves between sites and conformers are taken to be faster than the step. One calculator jumped between all these structures, which is the likely cause of any warning on its trajectory's energy.", "known_errors": ["Against 15 barriers of small molecules on Ru, Rh, Ir and NiAl, derived from measurements (three are those of functionals that match molecular beams, one of them RPBE), the mean absolute error was 0.41 eV (46% of the mean size) in rev-vdW-DF2, 0.50 (55%) in r²SCAN+rVV10, 0.35 (39%) in optB88-vdW and 0.16 (18%) in RPBE. On average rev-vdW-DF2 put the 7 from the gas 0.56 eV (77%) too low, the 5 splittings on the surface 0.29 eV (31%) too low and the 3 recombinations 0.28 eV (22%) too high. In rev-vdW-DF2, 29 differences between them of over 0.2 eV (0.87 on average) were 58% off, and 86% had the right sign. So rev-vdW-DF2 missed our pass mark (0.2 eV and 25%, with differences under 50% off and 85% right in sign). RPBE met it. Trends between faces are barely tested. No measured case had a halogen, a precursor or a large ligand, or was on Mo or a silicide.", "A random 162 steps were searched again on PET-MAD alone, about three times as hard and from another seed. In rev-vdW-DF2 its top was over 0.1 eV lower (about 14% of a typical barrier) in 24, and that much higher in 11. Only 10 of the lower ones were converged saddles that lead to the products, and those were at most 0.5 eV lower.", "As a test of the program alone, VASP made r²SCAN+rVV10 single points on the same structures for 1099 steps of smaller fragments without spin. Its barriers differed from our DFT code's by a mean 0.004 eV (0.6% of their mean size), and by at most 0.03."], "outcome": "The top is a saddle that was converged on DFT's forces, with a negative curvature along its mode. DFT relaxations from its two sides gave the structures before and after it. Those could stop at 0.05 eV/Å, so either may be a shelf and no true minimum.", "top_above_the_reactants_eV": {"rev-vdW-DF2": 0.06, "r²SCAN+rVV10": 0.13, "optB88-vdW": 0.11, "RPBE": 0.24, "range": "0.18 eV, 133% of their mean size (0.07 eV without RPBE)"}, "top_above_the_free_molecule_eV": {"rev-vdW-DF2": -2.31, "r²SCAN+rVV10": -2.58, "optB88-vdW": -2.4, "RPBE": -0.01, "range": "2.57 eV, 141% of their mean size (0.27 eV without RPBE)", "signs": "too near zero to tell"}, "reaction_energy_eV": {"rev-vdW-DF2": -1.65, "r²SCAN+rVV10": -1.8, "optB88-vdW": -1.61, "RPBE": -1.62, "range": "0.19 eV, 11% of their mean size (0.19 eV without RPBE)", "signs": "agree"}, "rates": {"about": "By transition-state theory, at kT/h over the highest in free energy of the top and the two sides, with no tunnelling, diffusion or count of equivalent paths. Where two fragments meet, a constant is per site, and is to be multiplied by both coverages. The adsorbate's atoms vibrate harmonically on a rigid slab, with imaginary modes and those under 50 cm⁻¹ raised to that, which understates the entropy of what is loosely bound.", "°C": [200, 300, 400], "forward": {"rev-vdW-DF2_zero_point_change_to_the_top_eV": -0.02, "rev-vdW-DF2_prefactor_over_the_top_at_300_°C_per_s": "2.8e+12", "log10_rate_constant_per_s": {"rev-vdW-DF2": [12.0, 12.1, 12.1], "r²SCAN+rVV10": [11.2, 11.5, 11.6], "optB88-vdW": [11.5, 11.7, 11.8], "RPBE": [10.1, 10.5, 10.8], "range": [1.9, 1.6, 1.3], "range_without_RPBE": [0.8, 0.6, 0.5]}}, "backward": {"rev-vdW-DF2_zero_point_change_to_the_top_eV": -0.02, "rev-vdW-DF2_prefactor_over_the_top_at_300_°C_per_s": "6.9e+12", "log10_rate_constant_per_s": {"rev-vdW-DF2": [-5.2, -2.0, 0.2], "r²SCAN+rVV10": [-7.6, -4.0, -1.4], "optB88-vdW": [-5.2, -2.1, 0.2], "RPBE": [-6.7, -3.3, -0.9], "range": [2.4, 2.0, 1.6], "range_without_RPBE": [2.4, 2.0, 1.6]}}, "from_the_gas": {"about": "Of an ideal gas that is trapped at every collision, and then either leaves or takes this step, on 15 sites a nm².", "collisions_per_site_and_s_at_10_Pa": [3600.0, 3300.0, 3000.0], "log10_chance_per_collision": {"rev-vdW-DF2": [0.0, 0.0, 0.0], "r²SCAN+rVV10": [0.0, 0.0, 0.0], "optB88-vdW": [0.0, 0.0, 0.0], "RPBE": [-7.6, -7.5, -7.4], "range": [7.6, 7.5, 7.4], "range_without_RPBE": [0.0, 0.0, 0.0]}}}, "in_rev-vdW-DF2": {"apart": {"SiI3OC(CH3)(CHC(CH3)(O))*": "O to 1 Si; C to 1 Si; I to 1 Si", "SiI2OC(CH3)(CHC(CH3)(O))*": "C to 1 Ni (×2); O to 1 Si; C to 1 Si; Si to 1 Si", "I*": "I to 1 Si"}, "along_the_path": {"before": {"eV_against_the_top_on_the_structures_mesh": -0.04, "parting_Si15–I17_Å": 2.53, "bonded": "O to 1 Si; C to 1 Si; I to 1 Si"}, "top": {"eV_against_the_top_on_the_structures_mesh": 0.0, "parting_Si15–I17_Å": 2.67, "bonded": "O to 1 Si; C to 1 Si; I to 1 Ni; I to 1 Si"}, "after": {"eV_against_the_top_on_the_structures_mesh": -0.76, "parting_Si15–I17_Å": 3.72, "bonded": "O to 1 Si; C to 1 Si (×2); I to 1 Si (×2)"}}, "at_the_top": {"bonds_to_the_slab_Å": {"O6–Si(s)": [1.71], "C9–Si(s)": [2.01], "I16–Ni(s)": [2.77], "I17–Si(s)": [2.72]}, "own_bonds_Å": {"C1–C5": 1.49, "C5–O6": 1.35, "C5–C7": 1.37, "C7–C9": 1.51, "C9–C10": 1.53, "C9–O14": 1.47, "O14–Si15": 1.64, "Si15–I16": 2.58, "Si15–I17": 2.67, "Si15–I18": 2.52}, "bader_charge_e": -1.46, "bader_charges_e": {"C1": 0.03, "C5": 0.55, "O6": -1.36, "C7": -0.11, "C9": -0.07, "C10": 0.0, "O14": -1.36, "Si15": 1.6, "I16": -0.28, "I17": -0.27, "I18": -0.39}, "work_function_eV": {"clean": 4.92, "with_it": 4.35}, "d_band_centre_of_the_bonded_atoms_when_clean_eV": -2.01, "largest_move_of_a_slab_atom_Å": 0.32, "wavenumbers_cm-1": "20i 23 27 32 47 58 64 70 79 85 122 131 145 171 191 229 252 261 291 302 321 347 367 402 497 509 564 612 708 805 867 933 937 994 999 1020 1057 1135 1165 1294 1348 1351 1401 1412 1419 1430 1540 2920 2928 2971 3004 3014 3038 3070", "structure_Å": "C1 0.00 0.00 2.70; H2 0.76 0.42 2.02; H3 0.52 -0.29 3.63; H4 -0.74 0.77 2.93; C5 -0.63 -1.21 2.10; O6 0.26 -2.13 1.65; C7 -1.99 -1.40 2.05; H8 -2.59 -0.60 2.48; C9 -2.75 -2.67 1.78; C10 -2.26 -3.83 2.66; H11 -2.82 -4.75 2.45; H12 -1.20 -4.03 2.44; H13 -2.35 -3.56 3.73; O14 -4.15 -2.36 2.05; Si15 -5.25 -2.76 3.19; I16 -7.30 -1.30 2.62; I17 -5.96 -5.22 2.47; I18 -4.49 -2.24 5.54; Si(s) 0.59 -2.47 0.01; Si(s) -2.62 -3.28 -0.14; Ni(s) -7.57 -1.38 -0.14; Si(s) -5.17 -5.51 -0.12"}}, "notes": ["SiI3OC(CH3)(CHC(CH3)(O))* is taken as it lands from the gas, with no full bond from its Si to the slab. A form with one may be much lower, and may be the one in which it lands on another face.", "Whatever has over nine atoms other than H is in a wider cell than the rest. Each energy is taken against its own cell's clean slab."], "run_times": ["a search for a fragment's poses with the learned potential PET-MAD (138 atoms): 1,477 s on 16 vCPUs (AMD EPYC).", "a search for a step's saddles with the learned potential PET-MAD (138 atoms): 1,670 s on 16 vCPUs (AMD EPYC).", "rev-vdW-DF2 search for a saddle and its ends in our DFT code, with the learned potential PET-MAD choosing the steps, 2 runs (138 atoms): 863 to 1,015 s each on 16 vCPUs (AMD EPYC, Intel Xeon).", "rev-vdW-DF2 relaxation of a slab in our DFT code (120 atoms): 55 s on 16 vCPUs (AMD EPYC).", "rev-vdW-DF2 single point on a slab in our DFT code, with a search for lower electronic states, 3 runs (120 to 138 atoms): 36 to 1,019 s each on 16 vCPUs (AMD EPYC, Intel Xeon).", "r²SCAN+rVV10 single point on a slab in our DFT code, with a search for lower electronic states, 2 runs (120 to 138 atoms): 214 to 289 s each on 16 vCPUs (AMD EPYC).", "optB88-vdW single point on a slab in our DFT code, with a search for lower electronic states, 2 runs (120 to 138 atoms): 69 to 113 s each on 16 vCPUs (AMD EPYC).", "RPBE single point on a slab in our DFT code, with a search for lower electronic states, 2 runs (120 to 138 atoms): 54 to 76 s each on 16 vCPUs (AMD EPYC).", "searches for saddles and their ends with a learned potential, and not DFT (138 atoms): 12 s on one shared H100.", "rev-vdW-DF2 force constants of an adsorbate by finite differences in our DFT code, 3 runs (138 atoms): 1,180 to 2,366 s each on 16 vCPUs (AMD EPYC, Intel Xeon)."]}